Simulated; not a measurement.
{"formula": "NaCl", "space_group": "Fm-3m", "property": "the elastic constants, and the bulk, shear and Young's moduli, in a hybrid", "method": {"name": "small strains in a hybrid, starting from the crystal as relaxed in HSEsol", "program": "dft", "run_in": "HSEsol", "as_run": ["The DFT code strained the relaxed crystal in HSEsol. Its stresses are corrected for a coarse k-mesh by runs of r²SCAN."], "in_general": "The crystal is strained slightly along each independent direction, in the hybrid that relaxed it and its own magnetic order. Each cell's atoms are relaxed on a coarse k-mesh, and r²SCAN's change of stress on a fine one corrects for that, except in a magnetic or correlated insulator, or where a strain nearly closes r²SCAN's gap. The moduli are Hill's means at 0 K. The DFT code relaxes the crystal and each strained cell's atoms, and gives the stresses. Our own scripts combine them and fit the constants."}, "notes": ["The DFT code strained the relaxed crystal in HSEsol. Its stresses are corrected for a coarse k-mesh by runs of r²SCAN."], "values": {"bulk_modulus_in_GPa": 27, "shear_modulus_in_GPa": 16, "Young's_modulus_in_GPa": 40}, "structure": {"cell": {"a": 5.584}, "sites": [["Na", "4a", 0, 0, 0], ["Cl", "4b", 0.5, 0.5, 0.5]], "relaxed_in": "HSEsol", "starting_structure": "a measured one from the Crystallography Open Database"}, "notes_on_the_results": {"notes": ["Elastic constants in GPa (atoms relaxed under strains of about 1%): C₁₁ = 56.8, C₁₂ = 11.8, C₄₄ = 12.9.", "A polycrystal, by Hill's mean: bulk modulus 26.8 GPa, shear modulus 16.1 GPa, Young's modulus 40.3 GPa, Poisson's ratio 0.25.", "Held at the hybrid's lattice and not its own, and with its atoms relaxed, r²SCAN gives a bulk modulus of 29.2 GPa and a shear modulus of 17.7 GPa."]}, "run_times": {"this_calculation": ["r²SCAN relaxation in a fixed cell for the elastic constants, 3 runs (2 atoms, 432 k-points, 1 step): 1 to 4 s each on 4 vCPUs (AMD EPYC), summing to 7 s.", "HSEsol relaxation in a fixed cell for the elastic constants, 2 runs (2 atoms, 4×4×4 k-mesh, 1 step): 2 to 4 s each on 16 vCPUs.", "r²SCAN single point for the elastic constants, 4 runs (2 atoms): from 2 s (4×4×4 k-mesh) to 3 s (432 k-points) on 4 vCPUs (AMD EPYC), summing to 10 s.", "Together these used 2.7 vCPU-minutes."]}}